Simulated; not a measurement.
{"formula": "Ca4BiI5", "space_group": "C2/m", "property": "effective masses", "method": {"name": "r²SCAN+rVV10 without spin–orbit coupling or phonons, as the bare bands' conductivity masses, averaged over each edge's carriers at 300 K", "program": "The DFT code and BoltzTraP2 26.3.1", "known_error": "Without spin–orbit coupling, masses in compounds of Tl, Pb, Bi, Po or At can be far off, and in our tests on two lead chalcogenides were about four times the measured ones or more."}, "notes": ["A carrier's mass is the harmonic mean over directions.", "The distance to the next band is the least at one k-point, among the states within 0.1 eV of the edge.", "Spin–orbit coupling on its heavy atoms can change the masses markedly.", "Coordinates of k are in the reciprocal axes of the conventional cell.", "The remaining notes are on the crystal's structure and ground state.", "Without spin–orbit coupling, the gap in r²SCAN+rVV10 of a compound of Pb, Bi or Po can be far wider than the real one, as it is in PbTe and Bi₂Te₃.", "With spin–orbit coupling a gap in r²SCAN+rVV10 is usually too narrow, so it needn't be nearer the real one than the gap without."], "values": {"electron_mass_mₑ": 0.47, "electron_masses_by_direction_mₑ": {"along b": 0.3, "along c": 0.38, "normal to the bc plane": 2.4}, "electron_density_of_states_mass_mₑ": 0.7, "effective_density_of_conduction_states_at_300_K_per_cm3": 1.5e+19, "conduction_bottom_at": "zone-boundary point k = (1, 0, 0)", "distance_to_the_next_conduction_band_eV": 0.55, "hole_mass_mₑ": 0.68, "hole_masses_by_direction_mₑ": {"along b": 0.24, "at 12° from c": 4.9, "at 12° from the normal to the bc plane": 9.5}, "hole_density_of_states_mass_mₑ": 1.5, "effective_density_of_valence_states_at_300_K_per_cm3": 4.8e+19, "valence_top_at": "Γ", "distance_to_the_next_valence_band_eV": 0.54}, "structure": {"cell": {"a": 19.594, "b": 4.524, "c": 8.924, "beta": 104.22}, "sites": [["Ca", "4i", 0.163, 0, 0.0968], ["Ca", "4i", 0.4958, 0, 0.7586], ["Bi", "2a", 0, 0, 0], ["I", "2c", 0, 0, 0.5], ["I", "4i", 0.331, 0, 0.158], ["I", "4i", 0.3293, 0, 0.6577]], "relaxed_in": "r²SCAN+rVV10", "starting_structure": "a calculated one from the Alexandria database"}, "ground_state": {"method": "r²SCAN+rVV10", "program": "dft", "energy_above_hull_meV_per_atom": 6, "magnetic_order": "none"}, "run_times": {"this_property": ["r²SCAN+rVV10 single point with band energies, 6 runs (10 atoms, 24 k-points): from 10 s (bands at 248 k-points) to 42 s (bands at 320 k-points) on 16 vCPUs, summing to 2.5 min.", "BoltzTraP2, band interpolation and Boltzmann transport (10 atoms, 3 bands, 765 irreducible k-points): 28 s on 4 vCPUs (AMD EPYC).", "Together these used 41 vCPU-minutes."]}}